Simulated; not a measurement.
{"formula": "BaCdBe2Cl8", "space_group": "R-3", "property": "spin–orbit splittings at the band edges", "method": {"name": "r²SCAN with spin–orbit coupling", "program": "dft", "known_error": "In our tests on 11 semiconductors with no atom heavier than tellurium, r²SCAN's split-off energies were typically 5% under the measured ones (in Carrier and Wei, arXiv:cond-mat/0403409), while its gaps are usually too narrow, and its spin splittings have had only one test against measurement (Sakano et al., arXiv:1205.3005)."}, "notes": ["The bands, and so the gap, were made self-consistent with spin–orbit coupling, with no atom moved.", "The crystal has an inversion, which with time reversal keeps every level twofold, so no band's spins are split.", "Coordinates of k are in the reciprocal axes of the conventional cell.", "The remaining notes are on the crystal's structure and ground state.", "The gap of a halide in r²SCAN is typically 25 to 35% too narrow, by our tests."], "values": {"r²SCAN_gap_without_the_coupling_eV": 4.76, "r²SCAN_gap_with_the_coupling_eV": 4.76, "valence_top_at": "Γ", "conduction_bottom_at": "zone-boundary point k = (0, 0.5, 1)", "valence_spin_splitting_meV": 0, "valence_spin_splitting_coefficient_α_eV_Å": 0, "conduction_spin_splitting_meV": 0, "conduction_spin_splitting_coefficient_α_eV_Å": 0}, "structure": {"cell": {"a": 6.044, "c": 26.05}, "sites": [["Ba", "3a", 0, 0, 0], ["Cd", "3b", 0, 0, 0.5], ["Be", "6c", 0, 0, 0.2499], ["Cl", "6c", 0, 0, 0.3272], ["Cl", "18f", 0.0056, 0.3548, 0.4397]], "relaxed_in": "r²SCAN", "starting_structure": "a calculated one from the Alexandria database"}, "ground_state": {"method": "r²SCAN", "program": "dft", "energy_above_hull_meV_per_atom": 22, "magnetic_order": "none"}, "notes_on_the_results": {"notes": ["Without the coupling, neither edge is a threefold level that lies clear of the other bands, so no split-off energy is given."]}, "run_times": {"this_property": ["r²SCAN+SOC single point with band energies (12 atoms, 32 k-points, with a search for the band edges over many further k-points): 11 s on 16 vCPUs (Intel Xeon)."]}}